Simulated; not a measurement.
{"formula": "YMg2Al5", "space_group": "I4/mmm", "property": "orbital make-up of the electronic states", "method": {"name": "r²SCAN, with Löwdin's projections of the states", "program": "our DFT code", "known_error": "In our tests on 61 crystals, our DFT code and VASP agreed within 0.05 eV on a centre and 1 point on a share nine times in ten, but another choice of orbitals often changes a share by 10 to 60% of itself, and typically moves a centre by 0.1 eV, or by 0.3 for an early metal's d and 0.7 for a metal's p."}, "notes": ["Our DFT code projects the states on free atoms' orbitals, made orthogonal by Löwdin's method, and our own script averages over energy, so counts and shares are approximate.", "A shell's centre is the mean energy of the middle 80% of its filled states, over all its element's atoms, and its marks are the means around their 10% and 90% points. Its count includes its share of the bonds, so a formally empty shell has one too.", "Energies are from the Fermi level, and states are counted down to −17 eV. A shell may have gaps between its marks, so its centre is a mean and needn't be a level. Weight in a distant band can pull a mark far out, and the centre too.", "Densities of states are of both spins, and are converged to about 5%, except beside narrow peaks and in dips. Those at the Fermi level are averaged over about 0.1 eV, so beside a steep edge they take in its tail.", "The rest of the states lies in shells that aren't named, such as most elements' outer s, or in no orbital, as between the atoms. Most metals' empty p shells aren't projected on, so their neighbours' counts and shares take in part of that weight.", "The d shell of Y is wide enough to take in part of the neighbours' states, so its weight in the filled states and at the Fermi level can be too high."], "values": {"filled_shells": {"Y 4d": {"electrons_per_atom": 2.6, "centre_eV": -2.47, "lower_mark_eV": -5.8, "upper_mark_eV": -0.4}, "Al 3p": {"electrons_per_atom": 2.3, "centre_eV": -3.1, "lower_mark_eV": -6.8, "upper_mark_eV": -0.6}}, "states_at_the_fermi_level_per_eV_per_atom": 0.36, "mean_states_per_eV_per_atom_in_ranges_from_the_fermi_level": {"−1.5 to 0 eV": 0.39, "−0.3 to 0 eV": 0.44, "0 to 0.3 eV": 0.31, "0 to 1.5 eV": 0.41}, "shares_at_the_fermi_level_percent": {"Al 3p": 55, "Y 4d": 17, "the rest": 28}, "states_at_the_fermi_level_per_eV_per_atom_of_its_element": {"Y 4d": 0.49, "Al 3p": 0.32}}, "structure": {"cell": {"a": 4.213, "c": 17.226}, "sites": [["Y", "2a", 0, 0, 0], ["Mg", "4e", 0, 0, 0.2471], ["Al", "2b", 0, 0, 0.5], ["Al", "8g", 0, 0.5, 0.1267]], "relaxed_in": "r²SCAN", "starting_structure": "a calculated one from the Alexandria database"}, "ground_state": {"method": "r²SCAN", "program": "our DFT code", "energy_above_hull_meV_per_atom": 74, "magnetic_order": "none"}, "notes_on_the_results": {"notes": ["Within 1.5 eV of the Fermi level the density of states, per eV and atom and averaged over about 0.1 eV, is highest (0.49) at the lower end of that range. Within 1.5 eV of the Fermi level it is lowest (0.28) at −0.90 eV."]}, "run_times": {"this_property": ["Our DFT code, r²SCAN single point with density of states (8 atoms, 9×9×9 k-mesh, 16×16×16 k-mesh for the density of states): 13 s on 16 vCPUs (AMD EPYC)."]}}